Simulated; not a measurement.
{"formula": "AgVS2", "space_group": "C2/m", "property": "relaxed structure and formation energy", "method": {"name": "r²SCAN", "program": "dft", "known_error": "On compounds other than oxides and halides in our tests, it missed measured formation enthalpies by 0.06 eV per atom and volumes by 1.6% on average. Its competing phases and elements may have used any of our builds. Put on one zero, their energies agreed within 0.13 meV per atom in nine of ten, but about one magnetic run in fifty ended in another state."}, "notes": ["A learned potential took the relaxation's first steps, and DFT finished it. No distortion of lower symmetry was looked for, except any that an order of spins or orbitals brings, so the crystal may be unstable against one.", "The hull is built from a list of measured and predicted phases of these elements, in the same method. Most of those were relaxed by a learned potential and then loosely by DFT, which in a few left the potential's cell as it was.", "In our tests the cohesive energies of 22 transition metals missed by 0.4 eV per atom on average, and a compound carries its elements' errors in proportion.", "A label such as S1 counts that element's sites, in the structure's order.", "The formation energy is relative to fcc Ag, bcc V and orthorhombic S₈.", "Its gap is called direct or indirect in the zone of the magnetic cell, which is twice as large as the crystal's primitive cell and folds its bands.", "r²SCAN can choose the wrong magnetic order, or give one to a crystal that really has none."], "caution": "Some of these results are doubtful; see the notes after them.", "values": {"formation_energy_eV_per_atom": -0.807, "energy_above_hull_meV_per_atom": 13, "cohesive_energy_eV_per_atom": 4.17, "band_gap_eV": 0.47, "gap_is_direct": true, "least_direct_gap_eV": 0.47, "density_g_per_cm3": 5.04, "volume_Å3_per_atom": 18.36, "magnetic_order": "antiferromagnetic", "kind_of_order_is_decided_in_this_method": true, "net_moment_μB_per_formula_unit": 0.0, "dimensions_of_bonding": 3, "is_polar": false, "nearest_neighbours_Å": {"V–S": 2.33, "Ag–S": 2.42}, "neighbours": {"Ag": "4 S (1 at 2.42, 2 at 2.59 and 1 at 3.14 Å), 2 Ag at 3.00 and 3.12 Å and 1 V at 3.20 Å [AgS₄, with angles of 75, 87, 116 and 136°; 1 more S at 3.68 Å]", "V": "6 S at 2.33 to 2.49 Å, 2 V at 3.16 Å and 1 Ag at 3.20 Å [VS₆ octahedron, angles 81 to 97°]", "S1": "3 V (1 at 2.33 and 2 at 2.41 Å) and 2 Ag at 2.42 and 3.14 Å", "S2": "3 V (2 at 2.48 and 1 at 2.49 Å) and 2 Ag at 2.59 Å"}, "lowest_mixture_of_other_formulas": [{"formula": "V5S8", "space_group": "C2/m", "share_of_atoms": 0.406, "formation_energy_eV_per_atom": -1.2, "structure_is_from": "the Materials Project"}, {"formula": "Ag2S", "space_group": "Cmcm", "share_of_atoms": 0.375, "formation_energy_eV_per_atom": -0.125, "structure_is_from": "the Materials Project"}, {"formula": "V3S4", "space_group": "C2/m", "share_of_atoms": 0.219, "formation_energy_eV_per_atom": -1.304, "structure_is_from": "the Materials Project"}], "energy_above_that_mixture_meV_per_atom": 13}, "structure": {"cell": {"a": 14.148, "b": 3.561, "c": 5.934, "beta": 100.73}, "sites": [["Ag", "4i", 0.0267, 0, 0.2567], ["V", "4i", 0.2493, 0, 0.2195], ["S", "4i", 0.1468, 0, 0.8624], ["S", "4i", 0.3412, 0, 0.6201]], "relaxed_in": "r²SCAN", "before_relaxation": {"source": "a calculated one from the Alexandria database", "space_group": "P-1", "cell": {"a": 3.222, "b": 5.808, "c": 7.607, "alpha": 99.56, "beta": 102.16, "gamma": 90.03}, "sites": [["Ag", "2i", 0.0196, 0.2583, 0.0518], ["V", "2i", 0.2524, 0.2001, 0.5042], ["S", "2i", 0.1423, 0.8635, 0.284], ["S", "2i", 0.3349, 0.6107, 0.6694]]}}, "notes_on_the_results": {"notes": ["The crystal's relaxation began in space group P-1 with 8 atoms in the primitive cell, and ended within 0.03 Å of the higher symmetry of space group C2/m.", "Through its 4 S, Ag shares a face with 1 V, an edge with 1 Ag, and corners with 2 Ag (Ag–S–Ag 87°) and 9 V. Through its 6 S, V shares a face with 1 Ag, edges with 6 V, and corners with 9 Ag.", "Another structure of this formula, one built by analogy in space group P6_3/mmc, lies 6 meV per atom below the crystal. That structure has a formation energy of −0.813 eV per atom and 17.5 Å³ per atom, and is listed with 8 atoms in its primitive cell. On its own mesh of k-points, that structure's gap is 0.1 eV in r²SCAN (a full calculation may find another magnetic order, and a gap that differs by about 1 eV).", "Against the structure on which the magnetic orders were first compared, the lowest one's relaxation strains the crystal by up to 4.4% and shifts atoms by up to 0.11 Å.", "Without a U, the gap in r²SCAN of a compound with moments on an open d shell can be several times too narrow."]}, "run_times": {"relaxation_and_ground_state": ["The learned potential PET-OMat, first guess at the structure, which DFT may not use (8 atoms): 12 s on 4 vCPUs (Intel Xeon).", "r²SCAN single point, 2 runs (8 atoms): 20 s (72 k-points, spin-polarised) and 24 s (256 k-points, light settings) on 4 vCPUs (Intel Xeon).", "r²SCAN single point, 25 runs (spin-polarised, light settings): from 9 s (8 atoms, 256 k-points) to 91 s (32 atoms, 80 k-points) on 16 vCPUs (Intel Xeon), summing to 10 min.", "r²SCAN relaxation, 17 runs (spin-polarised): from 28 s (16 atoms, 70 k-points, 8 steps) to 1.9 min (8 atoms, 720 k-points, 6 steps) on 16 vCPUs (Intel Xeon), summing to 18 min.", "r²SCAN single point with band energies, 3 runs (16 atoms, 165 k-points, spin-polarised): from 30 s (bands at 24 k-points) to 51 s (bands at 258 k-points) on 16 vCPUs (Intel Xeon), summing to 1.9 min.", "Together these used 8.2 vCPU-hours."]}}